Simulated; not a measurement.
{"formula": "RhIr2Pt2", "space_group": "C2/m", "property": "plasma frequency and Fermi velocity", "method": {"name": "r²SCAN", "program": "The DFT code and BoltzTraP2 26.3.1", "known_error": "In our tests on 28 metals, its plasma frequencies missed the measured ones by 13% in the median and were mostly too high, most of all in the magnets Fe and FeSn, at 1.7 and 2.6 times the measured."}, "notes": ["BoltzTraP2 interpolated the bands from 6298 irreducible k-points. The sums over the Fermi surface are at 300 K, without spin–orbit coupling. The plasma frequency is Drude's, unscreened. All electrons are taken to have one mean free path λ, which isn't calculated. Correlations that make electrons heavier are left out."], "structure": {"cell": {"a": 8.655, "b": 3.869, "c": 6.124, "beta": 134.96}, "sites": [["Rh", "2a", 0, 0, 0], ["Ir", "4i", 0.1992, 0, 0.5943], ["Pt", "4i", 0.4014, 0, 0.2004]], "relaxed_in": "r²SCAN", "starting_structure": "a calculated one from the Alexandria database"}, "values": {"plasma_frequency_eV": 6.51, "rms_fermi_velocity_1e5_m_per_s": 4.57, "resistivity_times_mean_free_path_1e-16_ohm_m2": 5.82, "lowest_plasma_frequency_eV": 6.35, "highest_plasma_frequency_eV": 6.73, "resistivity_times_mean_free_path_along_best_axis_1e-16_ohm_m2": 5.58, "resistivity_times_mean_free_path_along_worst_axis_1e-16_ohm_m2": 6.06}, "ground_state": {"method": "r²SCAN", "program": "dft", "energy_above_hull_meV_per_atom": 53, "magnetic_order": "none"}, "notes_on_the_results": {"notes": ["The plasma frequency is 6.73 eV at 20° from the normal to the ab plane, 6.44 along b and 6.35 at 20° from a, with a root mean square of 6.51. On their own k-mesh, these sums have 1.13 states per eV and atom at the Fermi level.", "The resistivity times λ is 5.58 × 10⁻¹⁶ Ω m² at 20° from the normal to the ab plane, 5.83 along b and 6.06 at 20° from a, with a harmonic mean of 5.82."]}, "run_times": {"this_property": ["r²SCAN single point with band energies, 4 runs (5 atoms, 640 k-points): from 12 s to 20 s (both of those: bands at 320 k-points) on 4 vCPUs (AMD EPYC), summing to 70 s.", "r²SCAN single point with band energies, 8 runs (5 atoms, 640 k-points): from 8 s (bands at 1,259 k-points) to 16 s (bands at 1,148 k-points) on 16 vCPUs, summing to 97 s.", "BoltzTraP2, band interpolation and Boltzmann transport, 3 runs (5 atoms): from 10 s (8 bands, 296 irreducible k-points) to 40 s (9 bands, 2,295 irreducible k-points) on 4 vCPUs (AMD EPYC), summing to 60 s.", "BoltzTraP2, band interpolation and Boltzmann transport (5 atoms, 9 bands, 6,298 irreducible k-points): 1.7 min on 32 vCPUs (Intel Xeon).", "Together these used 88 vCPU-minutes."]}}